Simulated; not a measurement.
{"material": "amorphous SiO₂/largely crystalline HfO₂ with an oxide layer of 75% B and 25% Hg", "family": "dipole layers between amorphous silica and largely crystalline hafnia", "design": {"dopant": "Hg", "codopant": "B", "share": 75}, "added_cations_1e14_per_cm2": {"B": 5.44, "Hg": 1.81}, "method": "Learned potentials made this structure. NEP89 quenched the two films, and PET-MAD relaxed them, and then, with every mass set to 25 u, melted the middle of the stack at 5000 K, held it at 3200 K for 4.5 ps, cooled it to 1400 K in 9 ps and then to 100 K, and relaxed it. r²SCAN at 500 eV (PAW, Γ point, dipole correction) then relaxed it for up to 12 steps, towards 0.12 eV/Å. Atoms tagged 0 stayed where the potentials put them, and those tagged 2 moved as one body. The undoped stacks' and crystalline oxides' values were calculated beforehand in the DFT code, with the same PAW files. A threshold shift is the vacuum step of a blank, which is the same stack with a layer of HfO₂, less this stack's.", "check_against_measurements": "This method missed its check: for six elements, differences between mean shifts were 0.32 V off, where 0.25 was allowed and predicting no change gives 0.44. That supports a large change's direction, and not its size. The other quantities are unchecked. No measured shift was compared for B. No measured shift was compared for Hg.", "limits": "There is no silicon channel, gate metal or fixed charge, and the layer was put at the interface by hand. The potentials have no explicit long-range electrostatics. PET-MAD's energies favour large dipoles more than r²SCAN's do, so it probably exaggerates differences between layers. The slab's free faces can set its gap. The melt's height is fixed by an assumed volume for each oxide, which the added thickness mostly repeats.", "note": "This is one small glass. Its step scatters from glass to glass by 0.6 to 1.2 V, depending on the layer, so only the mean of many is a prediction. A state's shares are as the DFT code divides it among the atoms, and another division would give other shares.", "zero_of_the_shifts": "The blank only adds HfO₂ to HfO₂, which should shift nothing, yet its vacuum step lies 0.26 ± 0.05 V from that of the stack with no layer, for an unknown cause. So the zero of these shifts is unsure by about that much, and those from the blank were mostly more negative than the measured ones.", "threshold_shift_of_all_cells_V": {"mean": -0.563, "standard_error": 0.1, "cells": 96, "mean_from_the_stack_with_no_layer": -0.303}, "left_out_of_the_mean_because": "the gap was under 0.2 eV", "r2SCAN": {"vacuum_step_hafnia_less_silica_eV": 0.193, "slab_gap_eV": 0.031, "highest_filled_state_shares": {"O": 0.94, "Si": 0.0, "Hf": 0.04, "B": 0.0, "Hg": 0.02}, "lowest_empty_state_shares": {"O": 0.44, "Si": 0.01, "Hf": 0.01, "B": 0.01, "Hg": 0.53}, "threshold_shift_V": -1.558, "largest_force_left_eV_per_angstrom": 0.474, "dopants": {"B": {"effective_coordination_number": 2.97, "oxygen_bond_angstrom": 1.376, "share_of_its_oxygens_on_Si": 0.38, "share_of_its_oxygens_on_Hf": 0.5}, "Hg": {"effective_coordination_number": 2.03, "oxygen_bond_angstrom": 2.143, "share_of_its_oxygens_on_Si": 0.25, "share_of_its_oxygens_on_Hf": 0.75}}, "Si_O_Si_bridges": 44, "oxygens_on_one_Si": 8, "O_O_bonds": 0}, "structure_from_the_learned_potentials": {"cell_angstrom": [10.5, 10.5, 29.0], "elements": "O O O O O Si Si O Si Si Si Si O O O O O O Si O O O Si O Si Si O Si Si O O O O O O Si O O O O Si O O O O Si Si Si O O O Si Si Si O O O O O O O Si O O O Si O O Si Si O O Hf O O O Hf Hf O O O O Hf O O Hf O O Hf O Hf O O O Hf O O O O O Hf Hf O O O O O O O Hf O O O O O O O Hf Hf Hf Hf O O O O O Hf O O Hf Hf O O Hf Hf O O Hf Hf O Hf Hf O O B O O B B O B O O O O O O B Hg B Hg O O", "tags": "0001110111010010110000111011001110100011000101001010110000100111100011111221121121211121112222111222211222222112111211222111222222121121121112211111111111111111111", "positions_angstrom": [[0.65, 7.372, 8.75], [7.923, 1.244, 8.978], [8.606, 9.774, 5.966], [2.738, 3.135, 13.156], [3.296, 10.214, 10.469], [7.878, 6.672, 10.161], [7.054, 9.508, 6.408], [6.628, 6.917, 11.148], [8.151, 2.801, 9.333], [5.173, 7.373, 11.745], [3.577, 5.791, 7.34], [2.396, 9.06, 15.266], [9.646, 9.429, 8.273], [1.666, 3.479, 5.414], [8.922, 7.918, 10.251], [0.365, 2.667, 7.512], [0.358, 4.232, 12.195], [5.264, 8.916, 12.194], [6.63, 6.561, 7.144], [2.725, 1.775, 7.035], [2.504, 6.864, 6.741], [7.392, 6.573, 8.588], [4.264, 2.544, 13.194], [1.42, 0.642, 11.9], [5.352, 3.438, 10.712], [6.426, 0.661, 8.716], [5.797, 0.315, 10.16], [9.382, 4.134, 11.524], [10.016, 9.482, 6.705], [9.395, 3.806, 5.641], [9.42, 3.025, 10.315], [8.767, 5.438, 10.751], [4.425, 1.056, 12.522], [0.58, 0.2, 6.522], [4.856, 2.496, 14.707], [1.262, 1.297, 7.525], [8.175, 3.65, 7.954], [7.003, 2.709, 5.714], [6.847, 3.165, 10.224], [5.005, 4.848, 10.056], [0.353, 3.848, 6.365], [1.536, 0.612, 8.953], [5.041, 6.431, 7.432], [4.271, 2.286, 10.286], [3.737, 4.37, 6.595], [3.519, 6.33, 14.118], [5.783, 1.675, 6.024], [3.136, 2.977, 6.03], [8.42, 3.653, 12.72], [4.432, 2.27, 5.297], [1.928, 10.019, 13.993], [7.929, 3.869, 6.367], [3.593, 5.627, 10.194], [1.698, 10.463, 10.443], [6.676, 9.743, 7.981], [6.801, 7.912, 6.238], [5.627, 1.62, 7.658], [6.175, 0.134, 5.582], [4.691, 6.432, 12.981], [0.434, 5.36, 6.982], [0.163, 8.031, 6.288], [10.2, 8.474, 9.455], [0.698, 9.197, 10.489], [7.168, 5.041, 14.254], [3.211, 7.816, 14.623], [0.928, 6.899, 7.194], [2.892, 5.455, 8.772], [7.207, 5.324, 6.257], [4.433, 0.757, 10.912], [1.924, 4.431, 12.546], [2.632, 4.816, 11.163], [2.116, 5.712, 13.51], [9.137, 2.38, 16.36], [1.512, 0.21, 21.69], [10.257, 8.315, 23.701], [5.669, 5.91, 17.474], [8.496, 7.703, 19.29], [3.26, 1.626, 22.174], [1.115, 8.453, 16.057], [8.442, 0.671, 17.269], [6.761, 0.257, 23.645], [9.555, 8.291, 17.253], [10.258, 6.875, 22.177], [3.11, 1.666, 20.023], [8.918, 4.411, 16.166], [9.809, 4.689, 18.038], [5.008, 7.99, 21.887], [7.243, 9.02, 18.452], [0.989, 9.996, 19.659], [3.322, 2.743, 17.625], [5.009, 9.463, 23.276], [8.52, 5.461, 21.691], [3.259, 0.257, 23.647], [8.506, 7.987, 21.889], [1.602, 2.446, 18.602], [10.394, 1.544, 20.046], [1.72, 8.369, 18.947], [6.755, 8.316, 23.703], [5.009, 2.741, 21.884], [6.76, 5.506, 23.646], [5.009, 4.212, 23.274], [1.67, 6.398, 19.264], [9.894, 1.322, 14.85], [10.262, 5.506, 23.651], [3.259, 5.508, 23.648], [3.26, 8.317, 23.701], [8.52, 0.21, 21.691], [1.511, 5.46, 21.692], [10.261, 0.255, 23.648], [7.684, 9.269, 16.585], [8.75, 2.936, 18.431], [8.509, 2.738, 21.888], [3.454, 6.815, 20.169], [7.447, 7.514, 15.638], [9.558, 9.577, 19.581], [1.508, 7.988, 21.89], [0.573, 6.443, 17.37], [4.238, 4.41, 16.971], [3.258, 6.877, 22.176], [6.757, 6.877, 22.177], [1.509, 9.462, 23.276], [3.421, 9.926, 16.164], [5.162, 3.881, 19.085], [1.289, 0.572, 18.096], [5.014, 0.214, 21.69], [10.261, 3.066, 23.698], [8.51, 9.461, 23.276], [6.757, 3.067, 23.7], [1.512, 2.738, 21.887], [1.512, 4.212, 23.276], [8.561, 0.981, 19.303], [3.261, 3.066, 23.7], [6.742, 6.847, 20.067], [5.073, 5.841, 19.474], [6.758, 1.628, 22.175], [8.321, 6.05, 18.055], [0.401, 3.02, 17.012], [8.512, 4.212, 23.275], [4.858, 1.891, 19.119], [6.72, 1.483, 19.966], [7.26, 5.684, 16.239], [10.26, 1.625, 22.174], [5.01, 5.462, 21.69], [3.217, 5.57, 18.148], [4.704, 10.26, 16.59], [0.925, 4.353, 19.188], [8.274, 10.112, 14.598], [0.263, 7.742, 16.913], [6.08, 2.886, 15.226], [4.885, 0.545, 17.697], [1.042, 10.459, 13.056], [10.22, 6.793, 20.019], [5.267, 3.508, 12.333], [3.999, 7.138, 10.613], [5.824, 9.833, 15.932], [6.126, 3.528, 16.407], [7.284, 2.669, 14.535], [9.46, 0.23, 14.21], [9.761, 7.216, 13.516], [7.622, 3.88, 13.804], [6.74, 9.402, 13.446], [10.195, 10.174, 13.196], [3.988, 5.28, 15.222]]}, "structure_after_r2SCAN": {"cell_angstrom": [10.5, 10.5, 29.0], "elements": "O O O O O Si Si O Si Si Si Si O O O O O O Si O O O Si O Si Si O Si Si O O O O O O Si O O O O Si O O O O Si Si Si O O O Si Si Si O O O O O O O Si O O O Si O O Si Si O O Hf O O O Hf Hf O O O O Hf O O Hf O O Hf O Hf O O O Hf O O O O O Hf Hf O O O O O O O Hf O O O O O O O Hf Hf Hf Hf O O O O O Hf O O Hf Hf O O Hf Hf O O Hf Hf O Hf Hf O O B O O B B O B O O O O O O B Hg B Hg O O", "tags": "0001110111010010110000111011001110100011000101001010110000100111100011111221121121211121112222111222211222222112111211222111222222121121121112211111111111111111111", "positions_angstrom": [[0.65, 7.372, 8.75], [7.923, 1.244, 8.978], [8.606, 9.774, 5.966], [2.698, 3.29, 13.142], [3.243, 10.307, 10.549], [7.845, 6.751, 10.147], [7.054, 9.508, 6.408], [6.618, 7.104, 11.163], [8.129, 2.807, 9.329], [5.107, 7.58, 11.667], [3.577, 5.791, 7.34], [2.26, 9.335, 15.204], [9.646, 9.429, 8.273], [1.666, 3.479, 5.414], [8.931, 7.956, 10.268], [0.365, 2.667, 7.512], [0.361, 4.37, 12.102], [5.157, 9.133, 12.069], [6.63, 6.561, 7.144], [2.725, 1.775, 7.035], [2.504, 6.864, 6.741], [7.392, 6.573, 8.588], [4.22, 2.7, 13.181], [1.238, 0.812, 11.815], [5.34, 3.516, 10.687], [6.426, 0.661, 8.716], [5.753, 0.383, 10.15], [9.386, 4.203, 11.476], [10.016, 9.482, 6.705], [9.395, 3.806, 5.641], [9.403, 3.086, 10.292], [8.686, 5.507, 10.777], [4.404, 1.2, 12.525], [0.58, 0.2, 6.522], [4.812, 2.682, 14.688], [1.262, 1.297, 7.525], [8.175, 3.65, 7.954], [7.003, 2.709, 5.714], [6.83, 3.178, 10.222], [5.052, 4.944, 10.033], [0.353, 3.848, 6.365], [1.536, 0.612, 8.953], [5.041, 6.431, 7.432], [4.243, 2.376, 10.273], [3.737, 4.37, 6.595], [3.396, 6.592, 14.043], [5.783, 1.675, 6.024], [3.136, 2.977, 6.03], [8.453, 3.76, 12.708], [4.432, 2.27, 5.297], [1.831, 10.274, 13.906], [7.929, 3.869, 6.367], [3.631, 5.715, 10.158], [1.648, 10.527, 10.457], [6.676, 9.743, 7.981], [6.801, 7.912, 6.238], [5.627, 1.62, 7.658], [6.175, 0.134, 5.582], [4.597, 6.699, 12.922], [0.434, 5.36, 6.982], [0.163, 8.031, 6.288], [10.224, 8.492, 9.46], [0.717, 9.205, 10.504], [7.182, 5.351, 14.031], [3.048, 8.064, 14.56], [0.928, 6.899, 7.194], [2.892, 5.455, 8.772], [7.207, 5.324, 6.257], [4.398, 0.852, 10.915], [1.912, 4.59, 12.514], [2.699, 4.942, 11.171], [2.026, 5.917, 13.424], [9.071, 2.724, 16.257], [1.329, 0.73, 21.559], [10.073, 8.835, 23.569], [5.492, 6.35, 17.385], [8.311, 8.122, 19.195], [3.076, 2.146, 22.043], [0.93, 8.788, 15.947], [8.267, 1.037, 17.15], [6.578, 0.776, 23.514], [9.356, 8.669, 17.119], [10.074, 7.395, 22.046], [2.939, 2.145, 19.904], [8.716, 4.737, 16.05], [9.689, 5.09, 17.889], [4.825, 8.509, 21.756], [7.017, 9.367, 18.286], [0.793, 10.398, 19.566], [3.167, 3.104, 17.498], [4.826, 9.982, 23.144], [8.336, 5.981, 21.56], [3.075, 0.777, 23.515], [8.322, 8.507, 21.758], [1.443, 2.85, 18.525], [10.226, 1.996, 19.923], [1.45, 8.768, 18.792], [6.572, 8.835, 23.572], [4.825, 3.261, 21.752], [6.577, 6.026, 23.515], [4.826, 4.732, 23.143], [1.485, 6.816, 19.205], [9.791, 1.614, 14.733], [10.078, 6.026, 23.519], [3.076, 6.027, 23.517], [3.076, 8.837, 23.57], [8.336, 0.729, 21.56], [1.328, 5.979, 21.56], [10.078, 0.775, 23.517], [7.551, 9.692, 16.495], [8.615, 3.304, 18.261], [8.326, 3.258, 21.757], [3.272, 7.318, 20.029], [7.312, 7.816, 15.391], [9.346, 10.014, 19.448], [1.325, 8.508, 21.759], [0.361, 6.813, 17.272], [4.037, 4.804, 16.952], [3.074, 7.397, 22.044], [6.573, 7.396, 22.046], [1.326, 9.982, 23.145], [3.284, 10.189, 16.103], [4.974, 4.31, 18.937], [1.1, 0.985, 18.014], [4.83, 0.734, 21.559], [10.077, 3.585, 23.567], [8.326, 9.981, 23.145], [6.574, 3.586, 23.568], [1.328, 3.258, 21.755], [1.328, 4.731, 23.144], [8.395, 1.434, 19.22], [3.078, 3.586, 23.569], [6.55, 7.3, 19.935], [4.881, 6.294, 19.4], [6.575, 2.148, 22.044], [8.139, 6.417, 17.937], [0.298, 3.462, 16.87], [8.329, 4.731, 23.144], [4.69, 2.293, 19.0], [6.552, 1.958, 19.831], [7.077, 6.001, 16.256], [10.077, 2.145, 22.043], [4.827, 5.982, 21.558], [2.992, 5.985, 18.045], [4.558, 10.595, 16.504], [0.737, 4.755, 19.095], [8.069, 10.522, 14.477], [0.077, 8.113, 16.818], [5.971, 3.232, 15.173], [4.729, 0.899, 17.597], [0.899, 10.649, 13.001], [10.022, 7.243, 19.899], [5.236, 3.639, 12.305], [4.022, 7.256, 10.481], [5.68, 10.196, 15.801], [5.972, 4.005, 16.27], [7.197, 3.018, 14.515], [9.324, 0.526, 14.113], [8.382, 7.297, 13.546], [7.614, 4.113, 13.71], [6.49, 9.906, 13.349], [10.056, 10.34, 13.176], [3.902, 5.546, 15.122]]}, "run_times": ["melt and quench of 2 cells with the learned potential PET-MAD, 64 runs (163 atoms): 2,008 to 6,392 s each on 4 vCPUs (AMD EPYC, Intel Xeon).", "r²SCAN relaxation, 120 runs (163 atoms): 135 to 1,587 s each on 16 vCPUs (AMD EPYC, Intel Xeon).", "HSE06 single point, 3 runs (163 atoms): 745 to 1,022 s each on 16 vCPUs (Intel Xeon)."]}